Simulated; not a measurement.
{"formula": "CaRhIrO6", "space_group": "P-31c", "property": "altermagnetism and spin splitting", "method": {"name": "r²SCAN", "program": "dft", "known_error": "Its classing of a given order agreed with a second analysis for all 137 antiferromagnets in our tests, so it is as sure as the calculated order and structure."}, "notes": ["These values belong to the calculated collinear order, which may well not be the real one, and another order would have others.", "The values leave out spin–orbit coupling.", "The remaining notes are on the crystal's structure and ground state.", "The magnetic orders were compared without spin–orbit coupling, which is strong on Rh and Ir, and can change which is lowest.", "r²SCAN can choose the wrong magnetic order, or give one to a crystal that really has none."], "caution": "The crystal's structure or ground state is in some doubt; see the notes after the results.", "structure": {"cell": {"a": 5.173, "c": 9.9}, "sites": [["Ca", "2b", 0, 0, 0], ["Rh", "2c", "1/3", "2/3", 0.25], ["Ir", "2d", "2/3", "1/3", 0.25], ["O", "12i", 0.0049, 0.3684, 0.644]], "relaxed_in": "r²SCAN", "starting_structure": "a calculated one from the Alexandria database"}, "values": {"is_altermagnet": false, "largest_spin_moment_within_a_sphere_μB": 0.86}, "ground_state": {"method": "r²SCAN", "program": "dft", "energy_above_hull_meV_per_atom": 38, "magnetic_order": "antiferromagnetic", "kind_of_order_is_decided_in_this_method": false}, "notes_on_the_results": {"notes": ["In the calculated order, spins are opposed in 1/3 of the Ir–Rh pairs at 2.99 Å. The real crystal's pattern can be another.", "It isn't an altermagnet, since a translation takes one spin's atoms to the other's, which makes the two spins' bands the same at every k-point. None of the orders that were searched is one.", "The remaining notes are on the crystal's structure and ground state.", "The magnetic order is undecided, since the states that were compared may fill their orbitals differently.", "In its magnetic order, a distortion strains the crystal by up to 1.1% and shifts atoms by up to 0.02 Å, which is averaged out in the structure that is given.", "The ground state's band edges weren't searched for again with spin–orbit coupling, so its gap with that may be too wide.", "Without a U, the gap in r²SCAN of a compound with moments on an open d shell can be several times too narrow."]}}